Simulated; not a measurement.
{"formula": "Dy2CdGe2", "space_group": "P4/mbm", "property": "optical response and colour of a metal", "method": {"name": "r²SCAN", "program": "our DFT code", "known_error": "In our tests on 21 metals, its reflectance near 633 nm missed the measured one by 4 percentage points in the median, but by 19 to 28 in copper, TiN and AuAl₂, and in an earlier test by 38 in VN."}, "notes": ["The spectrum is that of independent particles, without local fields or spin–orbit coupling. The free electrons' damping isn't calculated, but taken as 0.1 eV. The transitions between bands are smeared by 0.1 eV, and their lifetimes, which would smooth peaks and dips, are left out.", "A reflectance is a flat surface's at normal incidence, and the colour is that of its mirror reflection in daylight. They and ε are means over polarisations. The film is free-standing and has that mean ε, and the sunlight is AM1.5G. The sphere is far smaller than the wavelength, and a value for a range is a mean over photon energy. The dip is the lowest clear local minimum from 390 to 750 nm, and its place is only rough.", "The 4f electrons of Dy are held in the core, so every transition from or to them is missing.", "The lowest plasmon is taken as the first energy at which ε₁ rises through zero with an ε₂ under 2, or under 5 if that zero is sharp. The strongest peak of energy loss can lie far higher. Over 8 eV ε₁ often grazes zero, so the plasmon can be many eV wide, and another zero could have counted. Its energy hasn't been tested against measurement.", "The remaining notes are on the crystal's structure and ground state.", "Dy is calculated as trivalent, with its 4f electrons held in the core, so their moment and levels are left out. Its PAW file is pslibrary's, regenerated with an added f projector that was set by agreement with VASP."], "values": {"unscreened_plasma_energy_of_free_electrons_eV": 2.98, "least_unscreened_plasma_energy_over_polarisations_eV": 2.73, "polarisation_of_plasmon_and_onset": "along c", "lowest_plasmon_eV": 14.84, "interband_onset_eV": null, "reflectance_percent": {"450 nm": 49, "550 nm": 50, "633 nm": 47, "650 nm": 46}, "permittivity_at_633_nm": {"ε1": 13, "ε2": 18}, "dip_in_reflectance": {"wavelength_nm": 690, "reflectance_percent": 44}, "interband_ε2": {"0.5 eV": 24, "0.75 eV": 20, "1 eV": 18, "1.25 eV": 19, "1.5 eV": 20, "2 eV": 19, "3 eV": 21, "5 eV": 8.1}, "colour_CIELAB": {"L*": 76, "a*": -2, "b*": 0, "C*": 2}, "sunlight_absorbed_by_an_opaque_piece_percent": 51, "daylight_through_a_10_nm_film_percent": 21, "width_of_hyperbolic_range_eV": 0.0, "absorption_of_a_small_sphere_in_water_um2_per_um3": {"400 to 700 nm": 11, "700 to 1350 nm": 4.9}, "mean_interband_ε2_from_800_to_2500_nm": 20}, "structure": {"cell": {"a": 7.285, "c": 4.167}, "sites": [["Dy", "4g", 0.1789, 0.6789, 0], ["Cd", "2b", 0, 0, 0.5], ["Ge", "4h", 0.3792, 0.8792, 0.5]], "relaxed_in": "r²SCAN", "starting_structure": "a calculated one from the Materials Project"}, "ground_state": {"method": "r²SCAN", "program": "our DFT code", "energy_above_hull_meV_per_atom": 0, "magnetic_order_without_4f_moments": "none"}, "notes_on_the_results": {"notes": ["The free electrons' plasma energy is 2.98 eV (2.7 across c and 3.4 along c). The plasmon is given for light polarised along c, where the crystal conducts best. That polarisation's ε₁ first rises through zero at 0.90 eV, but with an ε₂ of 9.7 that is too damped to count as a plasmon. The lowest zero that is sharp, or has little loss, is the plasmon at 14.84 eV.", "Up to 8 eV, the mean ε₂ of the transitions between bands has a local peak of 21 at 2.2 eV. For light polarised along c, the ε₂ of the transitions between bands is already over 1 at 0.3 eV, the lowest energy that is looked at, so no onset is given. A clear window, in which it stays under 1 just above the plasmon, is looked for only where the plasmon lies under 5 eV.", "The absorption of a small sphere of it in water has no strong, clear peak between 0.5 and 5 eV, but rises to 66 μm² per μm³ by 5 eV. The sphere's plasmon needs ε₁ near −3.5 and a small ε₂.", "From 3.08 eV to 4.63 eV, ε₁ is negative for one polarisation and positive for another, and that is the widest of several such stretches. But to count as hyperbolic it has to be larger in size than ε₂ in both, and no such range is 0.05 eV wide. Within that stretch it comes nearest at 3.91 eV, where ε is −5.7 + 15i across c and 4.1 + 11i along c."]}, "run_times": {"this_property": ["Our DFT code, r²SCAN single point with independent-particle optics (10 atoms, 252 k-points, 83 empty bands): 34 min on 4 vCPUs (AMD EPYC)."]}}